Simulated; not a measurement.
{"formula": "Cs2SnF6", "space_group": "P-3m1", "property": "refractive index and optical absorption", "method": {"name": "r²SCAN by independent particles, moved to HSE06's gap, without excitons, local fields, phonons or spin–orbit coupling", "program": "dft", "known_error": "In our tests on 54 crystals with direct gaps over 1.2 eV, it missed the refractive index measured below the gap by 3% on average, while Abbe numbers were about a quarter too high, and absorption near the edge was often only half the measured."}, "notes": ["The onsets rest on HSE06's gap, which is too narrow in such halides, and leave out excitons, which lower a real edge and so take back part of that error. In our tests on five, that gap lay from 1.5 eV under the measured edge of absorption to 0.3 above it.", "The remaining notes are on the crystal's structure and ground state.", "The gap of a halide in r²SCAN is typically 25 to 35% too narrow, by our tests."], "caution": "Some of these results are doubtful; see the notes after them.", "structure": {"cell": {"a": 6.328, "c": 4.998}, "sites": [["Cs", "2d", "1/3", "2/3", 0.3019], ["Sn", "1a", 0, 0, 0], ["F", "6i", 0.1504, 0.8496, 0.7809]], "relaxed_in": "r²SCAN", "starting_structure": "a calculated one from the Materials Project"}, "values": {"refractive_index_at_long_wavelengths": 1.49, "electronic_permittivity": 2.21, "refractive_index_at_589_nm": 1.5, "refractive_index_at_589_nm_by_polarisation": {"across c": 1.5, "along c": 1.49}, "birefringence_at_long_wavelengths": 0.012, "birefringence_at_589_nm": 0.013, "abbe_number": 88, "onset_of_direct_absorption_at_1_per_μm_eV": 8.21, "onset_above_band_gap_eV": 0.16, "onset_of_direct_absorption_at_10_per_μm_eV": 8.6, "direct_absorption_at_589_nm_per_μm": 0, "efficiency_of_an_ideal_solar_cell_0.5_μm_thick_by_direct_absorption_percent": 0.0}, "ground_state": {"method": "r²SCAN", "program": "dft", "energy_above_hull_meV_per_atom": 0, "magnetic_order": "none"}, "notes_on_the_results": {"notes": ["Every transition is moved up by 1.39 eV, which makes the least direct gap 8.05 eV, as in HSE06. That is also its band gap.", "The transition across r²SCAN's least direct gap, at Γ, is forbidden or nearly so: its Kane energy 2|p|²/m is under 0.01 eV. The first transition at that point whose mean Kane energy is 1 eV or more lies 0.14 eV higher.", "Some polarisation reaches 1 per μm at 8.17 eV, and at 8.32 eV all of them do, a spread of 0.15 eV. By axis, it is first reached at 8.32 eV across c and 8.17 eV along c.", "Up to 15 eV, the mean ε₂, smoothed, has peaks of 1.5 at 9.4 eV, 2.2 at 11.3 eV and 2.1 at 12.5 eV.", "Spin–orbit coupling, which is left out, narrows the least direct gap by 0.05 eV, and may move the onsets by as much.", "The remaining notes are on the crystal's structure and ground state.", "Learned potentials relaxed some other structures of this formula and put them higher, and DFT didn't calculate them, so one may still be lower."]}, "run_times": {"this_property": ["HSE06 single point with band energies (9 atoms, 36 k-points, bands at 3 k-points): 9 s on 16 vCPUs (AMD EPYC).", "r²SCAN single point with independent-particle optics, 2 runs (9 atoms, 150 k-points): 6 s (1 k-point for the optics, 25 empty bands) and 2.5 min (40 empty bands) on 4 vCPUs (AMD EPYC).", "Together these used 13 vCPU-minutes."]}}